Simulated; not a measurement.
{"step": "Ir(hfac)(CO)2* → Ir(hfac)(CO)* + CO*", "covered_by": "Si*, 4 in the cell, or 2.2 a nm²", "abbreviations": {"hfac": "hexafluoroacetylacetonate, C5HO2F6"}, "face": "Ir(211)", "about": "Part of a network of reactions for the thermal atomic layer deposition of Ir on itself. The slab was cut from the crystal at rev-vdW-DF2's lattice (a = 3.859 Å), and is 8.5 Å thick, with its lowest 50% of atoms held. It has (111) terraces three atoms wide, between (100) steps. In rev-vdW-DF2's tests of this slab with Cl, CO and an adatom, a finer k-mesh than the energies' moved an energy of adsorption by up to 0.008 eV (0.4%), a wider cell (where the site was the same) by 0.009 eV (0.5%), and more held layers by 0.02 eV (1.2%), where the percentages are of those energies' mean size.", "method": "Plane-wave PAW DFT in our DFT code. rev-vdW-DF2 made the structures and vibrations, from starts that learned potentials proposed, and r²SCAN+rVV10, optB88-vdW and RPBE are single points on those structures. optB88-vdW is close kin to rev-vdW-DF2, so their agreement shows little. RPBE has no dispersion, so it binds large fragments too weakly, to the slab and to each other. A star marks what is adsorbed. Energies are electronic, with no zero-point energy unless they say so. PET-MAD ran with D3 dispersion. The slab is Ir120, with its lowest 60 atoms held, in a cell of 1.82 nm² by 27.5 Å, with a dipole correction. Its k-mesh is 2×2 shifted for structures and 2×2 shifted for energies, which are extrapolated from a Gaussian smearing of 0.2 eV. Each energy had a search for lower electronic states. rev-vdW-DF2's also tested for a magnet, and the other methods have spin only where it found one. In a bond or a structure the slab's atoms are marked (s) and the layer's (l), and z is from the slab's highest atom under the layer alone. Atoms count as bonded within 1.22 times the sum of their covalent radii plus 0.1 Å, and hollows of different stacking aren't told apart. Wavenumbers are with the slab held still, so by the reduced mass the stretch of a bond to one of its atoms is too low, by up to about half where that atom is much the lighter. The layer is held still too, so the stretch of a heavy atom's bond to one of its light atoms can be several times too low. The layer serves as the surface. Its atoms stay near their places in the lowest arrangement found in which all touch the slab, and none of the slab's moves by over about 1.8 Å. Each energy is taken against that layer alone. Whatever the equation names is added to the whole layer. Whether such a layer would form, or last at a process's temperature, isn't tested here. Each reactant and product is at its lowest found, in a cell of its own with the whole layer.", "the_layer_alone_in_rev-vdW-DF2": {"copies_by_their_bonds": {"Si to 5 Ir": 4}}, "search": "The learned potential PET-MAD began 18 scans and 40 guesses with the bonds half made, and refined the lowest. DFT tried 1 of its lowest paths, and a lower one may exist. Moves between sites are taken to be faster than the step.", "known_errors": ["Against 15 barriers of small molecules on Ru, Rh, Ir and NiAl, derived from measurements (three are those of functionals that match molecular beams, one of them RPBE), the mean absolute error was 0.41 eV (46% of the mean size) in rev-vdW-DF2, 0.50 (55%) in r²SCAN+rVV10, 0.35 (39%) in optB88-vdW and 0.16 (18%) in RPBE. On average rev-vdW-DF2 put the 7 from the gas 0.56 eV (77%) too low, the 5 splittings on the surface 0.29 eV (31%) too low and the 3 recombinations 0.28 eV (22%) too high. In rev-vdW-DF2, 29 differences between them of over 0.2 eV (0.87 on average) were 58% off, and 86% had the right sign. So rev-vdW-DF2 missed our pass mark (0.2 eV and 25%, with differences under 50% off and 85% right in sign). RPBE met it. Trends between faces are barely tested. No measured case had a halogen, a precursor or a large ligand, or was on Mo or a silicide.", "In all 26 whole reactions that were checked against tabulated enthalpies (of metal halides, carbonyls and RuO₄), all four methods put the way from the gaseous precursor to the film too far uphill, by a mean 1.6 to 1.9 eV a molecule (47% to 57% of the mean size). Their spread doesn't show this error, and how it's shared among the steps is unknown.", "That check is of clean faces. Among spectators only two values were checked, water's binding among O on Ru and CO's barrier to burning among O on Rh (with 0.44 of a layer, against the measured 0.5), and the mean absolute error was 0.18 eV (20% of the mean size) in rev-vdW-DF2, 0.33 (37%) in r²SCAN+rVV10, 0.18 (21%) in optB88-vdW and 0.27 (30%) in RPBE. These are too few for a pass.", "A lower arrangement may exist. A fragment that is no step's reactant has seldom had such a start.", "Of 161 random states and tops on covered faces, a search twice as long from another seed found one lower by over 0.1 eV for 29 (18%), by 1.12 eV at most, and only a higher one for 25. It found one for 1 of the 2 that had none.", "In 14 random cases with no spin in the narrower cells, VASP's r²SCAN+rVV10 gave the saddles' heights over their two ends within 0.008 eV of this program's on average (1.0% of their mean size), and 0.04 eV at worst."], "outcome": "The top is a saddle that was converged on DFT's forces, with a negative curvature along its mode. DFT relaxations from its two sides gave the structures before and after it. Those could stop at 0.05 eV/Å, so either may be a shelf and no true minimum.", "top_above_the_reactants_eV": {"covered": {"rev-vdW-DF2": 0.06, "r²SCAN+rVV10": -0.07, "optB88-vdW": 0.08, "RPBE": 0.15, "range": "0.22 eV, of values near zero (0.15 eV without RPBE)"}, "clean": {"rev-vdW-DF2": 0.02, "r²SCAN+rVV10": 0.01, "optB88-vdW": 0.01, "RPBE": 0.0}}, "top_above_the_free_molecule_eV": {"covered": {"rev-vdW-DF2": -3.36, "r²SCAN+rVV10": -4.24, "optB88-vdW": -3.33, "RPBE": -0.67, "range": "3.57 eV, 123% of their mean size (0.91 eV without RPBE)", "signs": "agree"}, "clean": {"rev-vdW-DF2": -4.18, "r²SCAN+rVV10": -5.0, "optB88-vdW": -4.11, "RPBE": -1.64}}, "rise_of_the_top_from_the_clean_face_eV": {"rev-vdW-DF2": 0.82, "r²SCAN+rVV10": 0.76, "optB88-vdW": 0.78, "RPBE": 0.97, "range": "0.21 eV, 25% of their mean size (0.06 eV without RPBE)", "signs": "agree"}, "rates": {"about": "By transition-state theory, at kT/h over the highest in free energy of the top and the two sides, with no tunnelling, diffusion or count of equivalent paths. Where two fragments meet, a constant is per site, and is to be multiplied by both coverages. The adsorbate's atoms vibrate harmonically on a rigid slab, with imaginary modes and those under 50 cm⁻¹ raised to that, which understates the entropy of what is loosely bound. They leave out the layer's own vibrations and the entropy of its arrangements. The products apart have no energy here, so no rise to them is counted.", "°C": [200, 300, 400], "forward": {"rev-vdW-DF2_zero_point_change_to_the_top_eV": -0.06, "rev-vdW-DF2_prefactor_over_the_top_at_300_°C_per_s": "1.0e+13", "log10_rate_constant_per_s": {"rev-vdW-DF2": [12.9, 13.0, 13.1], "r²SCAN+rVV10": [13.0, 13.1, 13.1], "optB88-vdW": [12.7, 12.8, 12.9], "RPBE": [12.0, 12.2, 12.4], "range": [1.0, 0.9, 0.7], "range_without_RPBE": [0.3, 0.3, 0.2]}}, "from_the_gas": {"about": "Of an ideal gas that is trapped at every collision, and then either leaves or takes this step, on 15 sites a nm².", "collisions_per_site_and_s_at_10_Pa": [3800.0, 3400.0, 3200.0], "log10_chance_per_collision": {"rev-vdW-DF2": [0.0, 0.0, 0.0], "r²SCAN+rVV10": [0.0, 0.0, 0.0], "optB88-vdW": [0.0, 0.0, 0.0], "RPBE": [-0.1, -0.5, -1.2], "range": [0.1, 0.5, 1.2], "range_without_RPBE": [0.0, 0.0, 0.0]}}}, "in_rev-vdW-DF2": {"apart": {"Ir(hfac)(CO)2*": "Ir to 2 Ir and 1 Si; C to 1 Ir (×3); O to 1 Si; O to 1 Ir"}, "along_the_path": {"before": {"eV_against_the_top_on_the_structures_mesh": 0.0, "parting_Ir1–C2_Å": 2.17, "bonded": "Ir to 2 Ir and 1 Si; C to 2 Ir; O to 1 Si; C to 1 Ir; O to 1 Ir"}, "top": {"eV_against_the_top_on_the_structures_mesh": 0.0, "parting_Ir1–C2_Å": 2.26, "bonded": "Ir to 2 Ir and 1 Si; C to 2 Ir; O to 1 Si; C to 1 Ir; O to 1 Ir"}, "after": {"eV_against_the_top_on_the_structures_mesh": -0.42, "parting_Ir1–C2_Å": 3.8, "bonded": "Ir to 5 Ir and 1 Si; C to 2 Ir; O to 1 Si; C to 1 Ir; O to 1 Ir"}}, "at_the_top": {"bonds_to_the_slab_Å": {"Ir1–Si(l)": [2.38], "Ir1–Ir(s)": [2.69, 2.88], "C2–Ir(s)": [2.02, 2.17], "O6–Si(l)": [1.67], "C10–Ir(s)": [2.2], "O11–Ir(s)": [2.06]}, "own_bonds_Å": {"Ir1–C2": 2.26, "C2–O3": 1.19, "Ir1–C4": 1.85, "C4–O5": 1.15, "O6–C7": 1.36, "C7–C8": 1.35, "C8–C10": 1.49, "Ir1–O11": 2.22, "C10–O11": 1.42, "C10–C12": 1.54, "C12–F13": 1.38, "C12–F14": 1.35, "C12–F15": 1.34, "C7–C16": 1.52, "C16–F17": 1.35, "C16–F18": 1.35, "C16–F19": 1.36}, "bader_charge_e": -1.76, "bader_charges_e": {"Ir1": 0.2, "C2": 0.72, "O3": -1.05, "C4": 1.0, "O5": -1.07, "O6": -1.36, "C7": 0.56, "C8": -0.0, "C10": 0.42, "O11": -0.98, "C12": 1.71, "F13": -0.62, "F14": -0.62, "F15": -0.63, "C16": 1.75, "F17": -0.61, "F18": -0.63, "F19": -0.63}, "work_function_eV": {"the_layer_alone": 5.41, "with_it": 5.75}, "wavenumbers_cm-1": "54i 37 45 56 59 63 65 70 78 81 107 115 132 153 168 172 211 236 255 263 293 299 303 348 372 426 434 442 469 481 503 507 516 523 548 603 609 653 679 733 763 839 858 925 993 1034 1062 1101 1113 1133 1170 1233 1319 1615 1708 2026 3093", "structure_Å": "Ir1 0.00 0.00 1.32; C2 -1.98 -1.02 1.69; O3 -2.49 -1.11 2.76; C4 -0.05 0.37 3.13; O5 -0.11 0.66 4.24; O6 1.07 -2.96 2.05; C7 2.34 -3.11 2.50; C8 3.34 -2.21 2.43; H9 4.27 -2.51 2.92; C10 3.40 -0.85 1.84; O11 2.20 -0.31 1.31; C12 3.91 0.13 2.91; F13 4.02 1.43 2.44; F14 3.05 0.21 3.95; F15 5.11 -0.21 3.40; C16 2.53 -4.44 3.19; F17 1.75 -4.54 4.29; F18 3.81 -4.65 3.58; F19 2.18 -5.47 2.37; Ir(s) -0.07 0.82 -1.44; Ir(s) -2.36 0.39 0.09; Si(l) -0.55 2.18 0.54; Ir(s) -1.77 -2.27 0.10; Si(l) 0.36 -3.30 0.57; Ir(s) 4.76 -0.94 0.11; Ir(s) 2.44 -0.03 -0.72"}}, "notes": ["Ir(hfac)(CO)2* is bound differently on the clean face (Ir to 5 Ir; C to 1 Ir (×4); O to 1 Ir), so the two faces' values are of unlike states.", "Where a top lies below the reactants or the products, the barrier is only the rise to the higher of those."], "doubts": ["Some of these results are doubtful; see the notes after them."], "notes_on_the_results": {"doubts": ["In rev-vdW-DF2 1 of 4 starts of Ir(hfac)(CO)2* on the clean face didn't stay as they were. The lowest of those became Ir(hfac)(CO)* + CO*, 0.40 eV below the given state, which may be short-lived."]}, "run_times": ["a search for a fragment's layers with the learned potential PET-MAD (163 atoms): 6,478 s on 16 vCPUs (Intel Xeon).", "anneals by molecular dynamics, and relaxations with a learned potential, and not DFT (124 atoms): 104 s on one shared H100.", "relaxations with a learned potential, and not DFT (124 atoms): 1 s on one shared H100.", "rev-vdW-DF2 relaxation of a slab in our DFT code, 4 runs (124 atoms): 180 to 210 s each on 16 vCPUs (AMD EPYC, Intel Xeon).", "rev-vdW-DF2 single point on a slab in our DFT code, with a search for lower electronic states, 4 runs (124 to 143 atoms): 116 to 836 s each on 16 vCPUs (AMD EPYC, Intel Xeon).", "a search for a fragment's poses with the learned potential PET-MAD (143 atoms): 3,076 s on 16 vCPUs (Intel Xeon).", "a search for a step's saddles with the learned potential PET-MAD (143 atoms): 1,517 s on 16 vCPUs (AMD EPYC).", "rev-vdW-DF2 search for a saddle and its ends in our DFT code, with the learned potential PET-MAD choosing the steps (143 atoms): 2,508 s on 16 vCPUs (AMD EPYC).", "r²SCAN+rVV10 single point on a slab in our DFT code, with a search for lower electronic states, 2 runs (124 to 143 atoms): 330 to 532 s each on 16 vCPUs (AMD EPYC, Intel Xeon).", "optB88-vdW single point on a slab in our DFT code, with a search for lower electronic states, 2 runs (124 to 143 atoms): 118 to 128 s each on 16 vCPUs (AMD EPYC, Intel Xeon).", "RPBE single point on a slab in our DFT code, with a search for lower electronic states, 2 runs (124 to 143 atoms): 52 to 138 s each on 16 vCPUs (AMD EPYC, Intel Xeon).", "rev-vdW-DF2 force constants of an adsorbate by finite differences in our DFT code, 4 runs (143 atoms): 1,143 to 4,929 s each on 16 vCPUs (AMD EPYC, Intel Xeon)."]}